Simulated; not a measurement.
{"formula": "Nb7B4C4", "space_group": "Immm", "property": "phonon-limited electrical resistivity", "method": {"name": "Harmonic phonons and their coupling to the electrons by linear response in r²SCAN, without spin–orbit coupling, and then the Boltzmann equation, whose result our own script scales to the converged plasma energy", "program": "dft", "known_error": "In our tests it gave 0.35 to 1.6 times the measured resistivities of 37 compounds, and typically 0.85 times."}, "notes": ["The mesh of phonons stands for a supercell 16 Å wide. The electrons' smearing of 0.4 eV, with which the phonons were calculated, can hide a weak charge-density wave. For the sums over the Fermi surface, the phonons and their coupling were interpolated onto a much denser mesh.", "The resistivity that is given without an axis is the inverse of the conductivity's mean over directions, the mean free path is a mean too, and the plasma energy a root mean square.", "In our tests on 20 superconductors, λ in r²SCAN was typically 1.5 times the value inferred from experiment."], "caution": "Some of these results are doubtful; see the notes after them.", "structure": {"cell": {"a": 3.148, "b": 3.225, "c": 32.293}, "sites": [["Nb", "2a", 0, 0, 0], ["Nb", "4j", 0.5, 0, 0.0816], ["Nb", "4j", 0.5, 0, 0.2142], ["Nb", "4j", 0.5, 0, 0.3527], ["B", "4i", 0, 0, 0.4717], ["B", "4j", 0.5, 0, 0.4424], ["C", "4j", 0.5, 0, 0.1473], ["C", "4j", 0.5, 0, 0.2848]], "relaxed_in": "r²SCAN", "starting_structure": "a measured one from the Crystallography Open Database"}, "values": {"resistivity_300K_microohm_cm": 28, "resistivity_by_axis_300K_microohm_cm": {"a": 21, "b": 22, "c": 69}, "resistivity_rise_300K_percent_per_K": 0.42, "resistivity_77K_microohm_cm": 2.9, "resistivity_of_8nm_wire_along_best_of_three_axes_300K_microohm_cm": 37, "current_weighted_mean_free_path_300K_nm": 9.6, "drude_lifetime_300K_fs": 12, "electronic_thermal_conductivity_by_wiedemann_franz_300K_W_per_m_K": 26, "plasma_energy_eV": 3.8, "plasma_energy_by_axis_eV": {"a": 4.6, "b": 4.3, "c": 1.9}, "root_mean_square_fermi_speed_1e6_m_per_s": 0.57, "states_of_both_spins_at_fermi_level_per_eV_per_atom": 0.19, "electron_phonon_coupling_lambda": 0.4, "transport_electron_phonon_coupling": 0.54, "phonon_energy_below_which_half_of_the_transport_coupling_lies_meV": 24, "phonon_energy_below_which_half_of_the_resistivity_at_77K_lies_meV": 19}, "ground_state": {"method": "r²SCAN", "program": "dft", "energy_above_hull_meV_per_atom": 0, "magnetic_order": "none"}, "notes_on_the_results": {"notes": ["In μΩ cm, the resistivity is 1207 times the transport coupling, λ_tr, over the square of the plasma energy in eV, times 0.85 for how fully 300 K excites the phonons, and times 0.74 for the rest: the current favours the states that scatter least, and the bands change within kT of the Fermi level. The rise with temperature and the value at 77 K are by Ziman's formula, which at 77 K lay 10 to 80% above the full Boltzmann equation in our tests.", "The wire is a square one along a, the best of three directions at right angles, whose walls scatter every electron diffusely. Wires in other directions may differ: in our two tests on cubic metals, they gave up to 7% more in NiAl, and about twice as much in ReO₃.", "The mean free path isn't scaled to the converged plasma energy, and its convergence with the mesh for the Fermi surface wasn't checked. With an eighth of the points on the mesh for the Fermi surface, the resistivity comes out 1% lower, and the wire's differs by 1%. The full mesh's density of states is within 3% of the converged one. The phonons' own mesh wasn't refined. The phonons were calculated directly at none of the wavevectors that would double the primitive cell, so an instability there could be missed."]}, "run_times": {"this_property": ["r²SCAN single point, 2 runs (15 atoms): 7 s (49 k-points) and 96 s (512 k-points) on 4 vCPUs.", "r²SCAN relaxation (15 atoms, 240 k-points, 5 steps): 20 s on 4 vCPUs (Intel Xeon Platinum 8488C).", "r²SCAN DFPT electron–phonon coupling with its ground state, Boltzmann resistivity and Eliashberg equations (15 atoms, 200 k-points, 25-point q-mesh, 5,400-point fine k- and q-mesh): 2.2 h on 60 vCPUs (AMD EPYC).", "Together these used 131 vCPU-hours."]}}